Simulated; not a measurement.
{"formula": "MnPdS4", "space_group": "Imma", "property": "Bader charges", "method": {"name": "r²SCAN, with Bader's analysis of the density", "program": "our DFT code", "known_error": "In our tests on over 100 crystals, our DFT code's and VASP's mean charges of an element differed by 0.01 e in the median, and by about 0.3 e at most, in perchlorates, where our DFT code's match a calculation with all the electrons."}, "notes": ["Sites are numbered by element in the order of the structure's list, and are given only where an element's atoms differ by 0.05 e or more.", "A Bader charge is not an oxidation state: in a salt it's usually smaller, and in an alloy it also counts how the atoms share the space.", "Our own script averages the atoms' charges, and gives any maximum of the density on a bond between two like atoms of a non-metal or metalloid to those atoms.", "The remaining notes are on the crystal's structure and ground state.", "r²SCAN can choose the wrong magnetic order, or give one to a crystal that really has none."], "caution": "The crystal's structure or ground state is in some doubt; see the notes after the results.", "structure": {"cell": {"a": 6.765, "b": 7.076, "c": 9.72}, "sites": [["Mn", "4c", 0.25, 0.25, 0.25], ["Pd", "4a", 0, 0, 0], ["S", "8h", 0, 0.0206, 0.2462], ["S", "8i", 0.2374, 0.25, 0.0093]], "relaxed_in": "r²SCAN", "starting_structure": "a calculated one from the Alexandria database"}, "values": {"mean_charges_e": {"Mn": 1.35, "Pd": 0.6, "S": -0.49}, "charges_of_unlike_sites_e": {"S1": -0.55, "S2": -0.42}, "mean_basin_volumes_Å3": {"Mn": 9.0, "Pd": 13.9, "S": 23.4}}, "ground_state": {"method": "r²SCAN", "program": "our DFT code", "energy_above_hull_meV_per_atom": 65, "magnetic_order": "antiferromagnetic"}, "notes_on_the_results": {"notes": ["The remaining notes are on the crystal's structure and ground state.", "Calculated moments can open a gap as narrow as this crystal's in one that is really a metal, as r²SCAN's do in TaSe₂, though a real gap may also be wider."]}, "run_times": {"this_property": ["Our DFT code, r²SCAN single point with Bader charges (24 atoms, 90 k-points, spin-polarised): 23 s on 16 vCPUs (AMD EPYC)."]}}